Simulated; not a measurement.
{"formula": "Ti5CrRu6", "space_group": "Immm", "property": "relaxed structure and formation energy", "method": {"name": "r²SCAN", "program": "dft", "known_error": "On magnetic metals in our tests, it missed measured formation enthalpies by 0.08 eV per atom and volumes by 2% on average. Its competing phases and elements may have used any of our builds. Put on one zero, their energies agreed within 0.13 meV per atom in nine of ten, but about one magnetic run in fifty ended in another state."}, "notes": ["A learned potential took the relaxation's first steps, and DFT finished it. No distortion of lower symmetry was looked for, except any that an order of spins or orbitals brings, so the crystal may be unstable against one.", "The hull is built from a list of measured and predicted phases of these elements, in the same method. Most of those were relaxed by a learned potential and then loosely by DFT, which in a few left the potential's cell as it was.", "In our tests the cohesive energies of 22 transition metals missed by 0.4 eV per atom on average, and a compound carries its elements' errors in proportion.", "The states at the Fermi level are averaged over about 0.1 eV.", "A label such as Ti1 counts that element's sites, in the structure's order.", "Our list of phases has no other structure of this formula, so none was compared.", "r²SCAN puts the magnetic metals Cr, Fe and Co too low in energy beside many of their compounds, so one that has been made can seem unstable, most of all where that element is among its competing phases. In our tests, the formation energies of CoSb, Co₂P, Zr₂Co, HfCo₂, FeGe, FeSi and Cr₃Si lay about 0.1 to 0.2 eV per atom above measured ones, but those of Pt's alloys with Cr or Fe (CrPt₃, FePt, FePt₃ and Fe₃Pt) lay about as far below.", "r²SCAN can give a metal moments that are too large, or that the real one lacks, and can choose the wrong order."], "structure": {"cell": {"a": 4.316, "b": 6.122, "c": 12.947}, "sites": [["Ti", "2a", 0, 0, 0], ["Ti", "4i", 0, 0, 0.3391], ["Ti", "4j", 0.5, 0, 0.1686], ["Cr", "2d", 0.5, 0, 0.5], ["Ru", "4h", 0, 0.2545, 0.5], ["Ru", "8l", 0, 0.2486, 0.1669]], "relaxed_in": "r²SCAN", "before_relaxation": {"source": "a calculated one from the Alexandria database", "space_group": "Immm", "cell": {"a": 4.344, "b": 6.14, "c": 12.995}, "sites": [["Ti", "2a", 0, 0, 0], ["Ti", "4i", 0, 0, 0.339], ["Ti", "4j", 0.5, 0, 0.1686], ["Cr", "2d", 0.5, 0, 0.5], ["Ru", "4h", 0, 0.2533, 0.5], ["Ru", "8l", 0, 0.2489, 0.1666]]}}, "values": {"formation_energy_eV_per_atom": -0.673, "energy_above_hull_meV_per_atom": 26, "cohesive_energy_eV_per_atom": 6.06, "band_gap_eV": 0.0, "states_at_fermi_level_per_eV_per_atom": 0.35, "unenhanced_sommerfeld_coefficient_mJ_per_K2_per_mol_of_atoms": 0.82, "density_g_per_cm3": 8.72, "volume_Å3_per_atom": 14.25, "magnetic_order": "ferromagnetic", "kind_of_order_is_decided_in_this_method": true, "net_moment_μB_per_formula_unit": 2.26, "dimensions_of_bonding": 3, "is_polar": false, "nearest_neighbours_Å": {"Ti–Ru": 2.6, "Cr–Ru": 2.65}, "neighbours": {"Ti1": "8 Ru (4 at 2.63 and 4 at 2.64 Å), 2 Cr at 3.06 Å and 4 Ti at 3.07 Å", "Ti2": "8 Ru (2 at 2.60, 4 at 2.65 and 2 at 2.70 Å), 2 Cr at 3.00 Å and 4 Ti (2 at 3.06 and 2 at 3.09 Å)", "Ti3": "8 Ru (2 at 2.63, 4 at 2.64 and 2 at 2.65 Å) and 6 Ti (2 at 3.06, 2 at 3.07 and 2 at 3.09 Å)", "Cr": "8 Ru (4 at 2.65 and 4 at 2.66 Å) and 6 Ti (4 at 3.00 and 2 at 3.06 Å)", "Ru1": "6 Ti (2 at 2.60, 2 at 2.63 and 2 at 2.65 Å), 2 Cr at 2.66 Å and 6 Ru (1 at 3.01, 4 at 3.05 and 1 at 3.12 Å)", "Ru2": "7 Ti at 2.63 to 2.70 Å, 1 Cr at 2.65 Å and 6 Ru (1 at 3.04, 4 at 3.05 and 1 at 3.08 Å)"}, "lowest_mixture_of_other_formulas": [{"formula": "TiRu", "space_group": "Pm-3m", "share_of_atoms": 0.833, "formation_energy_eV_per_atom": -0.839, "structure_is_from": "the Materials Project"}, {"formula": "Cr", "share_of_atoms": 0.083}, {"formula": "Ru", "share_of_atoms": 0.083}], "energy_above_that_mixture_meV_per_atom": 26}, "notes_on_the_results": {"notes": ["The formation energy is relative to ω-Ti (lower in r²SCAN than its usual form), antiferromagnetic bcc Cr and hcp Ru."]}, "run_times": {"relaxation_and_ground_state": ["The learned potential PET-OMat, first guess at the structure, which DFT may not use (12 atoms): 7 s on 4 vCPUs (AMD EPYC).", "r²SCAN single point, 3 runs (12 atoms): from 14 s (243 k-points, light settings) to 24 s (243 k-points, spin-polarised, light settings) on 4 vCPUs (AMD EPYC), summing to 53 s.", "r²SCAN single point, 13 runs (spin-polarised): from 11 s (12 atoms, 400 k-points, light settings) to 2.2 min (48 atoms, 108 k-points, light settings) on 16 vCPUs, summing to 7.7 min.", "r²SCAN relaxation, 4 runs (spin-polarised): from 17 s (12 atoms, 240 k-points, 5 steps) to 55 s (24 atoms, 120 k-points, 4 steps) on 16 vCPUs (AMD EPYC), summing to 2.3 min.", "r²SCAN single point with band energies (12 atoms, 576 k-points, bands at 220 k-points, spin-polarised): 40 s on 16 vCPUs (AMD EPYC).", "Together these used 2.9 vCPU-hours."]}}